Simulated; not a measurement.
{"formula": "Sc2Cu2Ga3", "space_group": "Cmcm", "property": "electric field gradients and quadrupole couplings", "method": {"name": "r²SCAN", "program": "dft", "known_error": "In our tests on 74 crystals, 83 quadrupole couplings of various elements lay typically 10% from the measured ones, and within 25% four times in five, though small ones can be far off."}, "notes": ["The gradients are for atoms at rest. Vzz is the tensor's principal value of largest size. A coupling is the size of eQVzz/h, for the isotope's tabulated quadrupole moment Q (Stone, IAEA, INDC(NDS)-0833, 2021). A site's number counts its element's sites in the structure's order."], "caution": "Some of these results are doubtful; see the notes after them.", "structure": {"cell": {"a": 4, "b": 17.308, "c": 6.733}, "sites": [["Sc", "4c", 0, 0.0493, 0.25], ["Sc", "4c", 0, 0.8424, 0.25], ["Cu", "8f", 0, 0.3053, 0.5583], ["Ga", "4c", 0, 0.2238, 0.25], ["Ga", "8f", 0, 0.4357, 0.0673]], "relaxed_in": "r²SCAN", "starting_structure": "a calculated one from the Alexandria database"}, "values": {"sites": {"Sc1": {"Vzz_1e21_V_per_m2": -1.25, "asymmetry": 0.33, "isotope": "45Sc", "quadrupole_coupling_size_MHz": 6.67, "highest_NQR_line_MHz": 1.41}, "Sc2": {"Vzz_1e21_V_per_m2": 2.24, "asymmetry": 0.57, "isotope": "45Sc", "quadrupole_coupling_size_MHz": 11.9, "highest_NQR_line_MHz": 2.47}, "Cu": {"Vzz_1e21_V_per_m2": -2.65, "asymmetry": 0.15, "Vzz_axis": "at 41° to its shortest bond (to Ga)", "isotope": "63Cu", "quadrupole_coupling_size_MHz": 14.1, "highest_NQR_line_MHz": 7.07}, "Ga1": {"Vzz_1e21_V_per_m2": -7.25, "asymmetry": 0.61, "isotope": "69Ga", "quadrupole_coupling_size_MHz": 30.0, "highest_NQR_line_MHz": 15.9}, "Ga2": {"Vzz_1e21_V_per_m2": -1.48, "asymmetry": 0.44, "isotope": "69Ga", "quadrupole_coupling_size_MHz": 6.11, "highest_NQR_line_MHz": 3.15}}}, "ground_state": {"method": "r²SCAN", "program": "dft", "energy_above_hull_meV_per_atom": 56, "magnetic_order": "none"}, "notes_on_the_results": {"notes": ["By Löwdin's projections, Cu's d orbitals hold 9.69 electrons, and dxy + dx²−y² − (dxz + dyz)/2 − dz² is +0.02, with z along the axis of Vzz. These counts move charge from anions to cations, so they compare only between sites with like neighbours, and to about 0.03 electron. A positive imbalance makes Vzz more positive, but uneven p orbitals, which aren't counted, often outweigh it.", "At Sc1, Sc2, Ga1 and Ga2, a coarser mesh of k-points may change the gradient by up to a quarter, or by 0.04 × 10²¹ V/m² where it is small."]}, "run_times": {"this_property": ["r²SCAN single point with electric field gradients, 2 runs (14 atoms): 12 s (400 k-points) and 44 s (864 k-points) on 16 vCPUs.", "r²SCAN single point (14 atoms, 400 k-points): 24 s on 16 vCPUs (Intel Xeon).", "Together these used 21 vCPU-minutes."]}}